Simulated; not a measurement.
{"formula": "V4MnFe", "space_group": "C2/m", "property": "plasma frequency and Fermi velocity", "method": {"name": "r²SCAN", "program": "The DFT code and BoltzTraP2 26.3.1", "known_error": "In our tests on 28 metals, its plasma frequencies missed the measured ones by 13% in the median and were mostly too high, most of all in the magnets Fe and FeSn, at 1.7 and 2.6 times the measured."}, "notes": ["BoltzTraP2 interpolated the bands from 7282 irreducible k-points. The sums over the Fermi surface are at 300 K, without spin–orbit coupling. The plasma frequency is Drude's, unscreened. All electrons are taken to have one mean free path λ, which isn't calculated. Correlations that make electrons heavier are left out.", "These are the figures of the magnetic order that is given, and can change much with that order.", "The remaining notes are on the crystal's structure and ground state.", "r²SCAN puts the magnetic metals Cr, Fe and Co too low in energy beside many of their compounds, so one that has been made can seem unstable, most of all where that element is among its competing phases.", "r²SCAN can give a metal moments that are too large, or that the real one lacks, and can choose the wrong order."], "structure": {"cell": {"a": 9.332, "b": 2.938, "c": 5.901, "beta": 108.44}, "sites": [["V", "4i", 0.3355, 0, 0.6681], ["V", "4i", 0.3364, 0, 0.1678], ["Mn", "2a", 0, 0, 0], ["Fe", "2c", 0, 0, 0.5]], "relaxed_in": "r²SCAN", "starting_structure": "a calculated one from the Alexandria database"}, "values": {"plasma_frequency_eV": 4.05, "rms_fermi_velocity_1e5_m_per_s": 3.74, "resistivity_times_mean_free_path_1e-16_ohm_m2": 11.8, "lowest_plasma_frequency_eV": 3.03, "highest_plasma_frequency_eV": 4.5, "resistivity_times_mean_free_path_along_best_axis_1e-16_ohm_m2": 9.49, "resistivity_times_mean_free_path_along_worst_axis_1e-16_ohm_m2": 20.7}, "ground_state": {"method": "r²SCAN", "program": "dft", "energy_above_hull_meV_per_atom": 14, "magnetic_order": "antiferromagnetic"}, "notes_on_the_results": {"notes": ["The plasma frequency is 4.50 eV along b, 4.45 along c and 3.03 normal to the bc plane, with a root mean square of 4.05. On their own k-mesh, these sums have 0.57 states per eV and atom at the Fermi level.", "The resistivity times λ is 9.49 × 10⁻¹⁶ Ω m² along b, 9.99 along c and 20.7 normal to the bc plane, with a harmonic mean of 11.8."]}, "run_times": {"this_property": ["r²SCAN single point with band energies, 28 runs (12 atoms, 576 k-points, spin-polarised): from 24 s (bands at 133 k-points) to 51 s (bands at 320 k-points) on 16 vCPUs (AMD EPYC), summing to 19 min.", "BoltzTraP2, band interpolation and Boltzmann transport, 4 runs (12 atoms, 30 bands): from 4 s (133 irreducible k-points) to 40 s (2,634 irreducible k-points) on 4 vCPUs (AMD EPYC), summing to 57 s.", "BoltzTraP2, band interpolation and Boltzmann transport (12 atoms, 30 bands, 7,282 irreducible k-points): 3.3 min on 32 vCPUs (AMD EPYC).", "Together these used 6.8 vCPU-hours."]}}